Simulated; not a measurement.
{"material": "amorphous SiO₂/largely crystalline HfO₂ with an oxide layer of 75% Ac and 25% Pm", "family": "dipole layers between amorphous silica and largely crystalline hafnia", "design": {"dopant": "Ac", "codopant": "Pm", "share": 25}, "added_cations_1e14_per_cm2": {"Ac": 5.44, "Pm": 1.81}, "method": "Learned potentials made this structure. NEP89 quenched the two films, and PET-MAD relaxed them, and then, with every mass set to 25 u, melted the middle of the stack at 5000 K, held it at 3200 K for 4.5 ps, cooled it to 1400 K in 9 ps and then to 100 K, and relaxed it. r²SCAN in our DFT code at 500 eV (PAW, Γ point, dipole correction) then relaxed it for up to 12 steps, towards 0.12 eV/Å. Atoms tagged 0 stayed where the potentials put them, and those tagged 2 moved as one body. The undoped stacks' and crystalline oxides' values were calculated beforehand in our DFT code, with the same PAW files. A threshold shift is the vacuum step of a blank, which is the same stack with a layer of HfO₂, less this stack's. The learned potential is poor for open 4f shells, so it melted La in place of Pm, and only the DFT relaxation tells the two apart. There Pm is trivalent, with its 4f electrons held in the core, so their levels are left out of the gap.", "check_against_measurements": "This method missed its check: for six elements, differences between mean shifts were 0.32 V off, where 0.25 was allowed and predicting no change gives 0.44. That supports a large change's direction, and not its size. The other quantities are unchecked. No measured shift was compared for Ac. No measured shift was compared for Pm.", "limits": "There is no silicon channel, gate metal or fixed charge, and the layer was put at the interface by hand. The potentials have no explicit long-range electrostatics. PET-MAD's energies favour large dipoles more than r²SCAN's do, so it probably exaggerates differences between layers. The slab's free faces can set its gap. The melt's height is fixed by an assumed volume for each oxide, which the added thickness mostly repeats.", "note": "This is one small glass. Its step scatters from glass to glass by 0.6 to 1.2 V, depending on the layer, so only the mean of many is a prediction. A state's shares are as our DFT code divides it among the atoms, and another division would give other shares.", "caution": "Some of these results are doubtful; see the notes after them.", "zero_of_the_shifts": "The blank only adds HfO₂ to HfO₂, which should shift nothing, yet its vacuum step lies 0.26 ± 0.05 V from that of the stack with no layer, for an unknown cause. So the zero of these shifts is unsure by about that much, and those from the blank were mostly more negative than the measured ones.", "threshold_shift_of_all_cells_V": {"mean": -0.536, "standard_error": 0.059, "cells": 127, "mean_from_the_stack_with_no_layer": -0.267}, "r2SCAN": {"vacuum_step_hafnia_less_silica_eV": -0.475, "slab_gap_eV": 3.445, "highest_filled_state_shares": {"O": 0.93, "Si": 0.0, "Hf": 0.02, "Ac": 0.05, "Pm": 0.0}, "lowest_empty_state_shares": {"O": 0.5, "Si": 0.03, "Hf": 0.02, "Ac": 0.12, "Pm": 0.32}, "threshold_shift_V": -0.627, "largest_force_left_eV_per_angstrom": 0.086, "dopants": {"Ac": {"effective_coordination_number": 5.77, "oxygen_bond_angstrom": 2.54, "share_of_its_oxygens_on_Si": 0.25, "share_of_its_oxygens_on_Hf": 0.68}, "Pm": {"effective_coordination_number": 4.34, "oxygen_bond_angstrom": 2.302, "share_of_its_oxygens_on_Si": 0.57, "share_of_its_oxygens_on_Hf": 0.29}}, "Si_O_Si_bridges": 44, "oxygens_on_one_Si": 8, "O_O_bonds": 0}, "structure_from_the_learned_potentials": {"cell_angstrom": [10.5, 10.5, 30.0], "elements": "O Si O Si O O Si Si O Si O Si O O O O Si O O O O Si Si O O O Si O O O O O Si O O O O Si O O O O Si O O Si Si Si O O O Si O O Si O O O O O O Si Si O O O O O Si Si Si Si O O O O O Hf O Hf O Hf O O O O Hf O O O Hf O O O Hf Hf O O O O O Hf O O O Hf O O O O O Hf Hf Hf Hf Hf Hf O O Hf O O O O Hf Hf O Hf O O Hf O Hf O O O O Hf Hf Hf O O O O O O Ac O Pm O O Ac O Ac O O Ac Pm O O O Ac Ac O", "tags": "11000111100000111010100001100110101010001001010000001100100111111111110012121112111122121221121111122122122212211212212221221212222211112212121111111111111111111111", "positions_angstrom": [[1.368, 7.083, 13.497], [7.414, 3.829, 10.746], [5.775, 4.204, 5.61], [0.482, 7.724, 6.254], [7.397, 4.171, 7.62], [2.753, 3.652, 10.0], [5.507, 10.39, 10.856], [5.016, 2.662, 12.262], [6.188, 3.661, 11.778], [7.151, 4.893, 6.174], [1.87, 5.605, 8.489], [2.647, 4.184, 8.5], [4.549, 8.046, 6.512], [10.038, 4.964, 7.485], [7.163, 2.628, 9.714], [7.318, 5.232, 10.007], [6.405, 6.534, 9.901], [0.224, 9.252, 5.709], [7.501, 7.756, 9.907], [6.677, 8.81, 7.625], [5.005, 1.394, 11.245], [1.114, 0.074, 6.162], [10.056, 5.0, 5.854], [2.691, 8.866, 8.415], [0.391, 0.531, 7.53], [0.981, 4.434, 11.878], [2.091, 3.329, 11.413], [0.072, 7.45, 7.829], [1.223, 1.496, 5.381], [10.202, 5.808, 10.01], [1.404, 1.865, 11.5], [8.544, 4.627, 5.35], [2.708, 9.066, 10.009], [0.797, 4.043, 5.374], [3.426, 3.215, 12.368], [3.434, 2.932, 5.665], [6.716, 10.262, 9.775], [5.918, 7.465, 7.143], [4.088, 4.281, 7.764], [10.306, 6.548, 5.372], [2.413, 1.921, 19.453], [8.363, 1.619, 7.715], [0.286, 5.98, 8.51], [8.907, 3.84, 11.444], [2.669, 10.062, 6.215], [6.243, 9.293, 13.738], [9.507, 0.617, 8.338], [7.537, 9.067, 8.97], [5.611, 6.534, 8.435], [2.092, 7.518, 6.202], [8.942, 9.605, 8.442], [4.738, 3.371, 6.568], [10.074, 0.058, 12.072], [9.944, 1.232, 9.779], [7.131, 2.637, 8.105], [1.788, 3.089, 7.627], [9.551, 6.16, 12.61], [5.706, 2.26, 7.338], [6.842, 6.506, 6.206], [5.928, 8.434, 16.926], [4.193, 9.619, 10.345], [0.474, 0.664, 10.878], [5.356, 6.537, 12.942], [5.57, 6.566, 11.303], [6.374, 7.612, 13.701], [2.41, 7.801, 11.016], [3.903, 7.179, 13.155], [1.509, 10.116, 10.26], [2.537, 7.873, 12.688], [9.996, 5.135, 11.481], [1.808, 2.898, 5.99], [3.081, 8.616, 6.85], [0.969, 3.696, 17.11], [2.009, 8.996, 24.646], [5.425, 2.044, 20.408], [5.509, 8.994, 24.642], [5.125, 9.931, 14.693], [10.219, 7.994, 18.762], [1.155, 8.938, 17.648], [3.76, 2.596, 24.208], [2.197, 5.28, 20.996], [3.79, 0.538, 20.336], [9.074, 1.352, 16.152], [6.105, 2.431, 16.395], [3.762, 4.066, 22.818], [7.261, 4.065, 22.826], [5.108, 3.784, 15.295], [2.018, 6.553, 24.591], [3.66, 6.619, 18.588], [0.259, 4.069, 22.83], [7.258, 2.592, 24.213], [2.097, 0.818, 16.504], [3.226, 3.294, 15.55], [9.008, 6.552, 24.598], [5.632, 2.42, 18.447], [0.46, 1.442, 20.384], [4.122, 3.729, 18.111], [0.189, 10.222, 14.73], [10.064, 6.028, 18.529], [2.013, 3.744, 24.638], [7.263, 1.34, 22.627], [7.148, 0.852, 20.603], [3.767, 6.594, 22.632], [0.252, 1.343, 22.632], [0.641, 2.579, 14.143], [5.512, 5.183, 23.114], [0.257, 9.314, 22.833], [7.262, 6.592, 22.636], [8.707, 8.264, 20.067], [3.758, 9.314, 22.826], [9.007, 3.743, 24.646], [0.305, 5.396, 20.355], [2.464, 2.571, 17.539], [3.76, 7.845, 24.219], [3.236, 7.084, 20.482], [0.259, 7.848, 24.226], [9.009, 5.184, 23.122], [1.205, 7.403, 20.042], [5.51, 1.3, 24.578], [7.259, 7.844, 24.222], [3.758, 1.339, 22.627], [9.111, 0.507, 20.934], [7.261, 9.312, 22.828], [5.511, 6.55, 24.592], [0.112, 10.452, 16.762], [0.258, 2.596, 24.216], [5.665, 10.128, 21.004], [5.51, 10.428, 23.109], [0.261, 6.595, 22.641], [9.007, 8.995, 24.65], [2.008, 10.431, 23.115], [5.507, 3.742, 24.639], [7.489, 6.796, 20.497], [4.488, 0.626, 18.278], [5.661, 5.372, 16.49], [8.867, 5.439, 20.99], [2.007, 1.304, 24.583], [9.008, 10.432, 23.116], [5.35, 5.461, 18.531], [2.012, 5.185, 23.116], [3.608, 8.992, 19.841], [9.005, 1.301, 24.589], [9.119, 8.933, 17.12], [5.423, 6.141, 20.577], [6.788, 3.991, 18.803], [10.451, 1.059, 18.479], [9.109, 3.361, 17.781], [7.1, 6.548, 18.541], [10.072, 8.531, 13.215], [0.021, 3.412, 19.983], [2.333, 9.425, 13.043], [6.984, 10.489, 16.581], [9.162, 4.898, 15.765], [0.828, 4.783, 14.887], [5.287, 2.284, 13.795], [6.078, 9.714, 12.192], [3.653, 8.906, 17.442], [9.262, 1.519, 13.897], [5.461, 5.166, 13.768], [1.898, 0.115, 21.045], [7.39, 1.264, 18.664], [7.537, 6.825, 16.185], [2.636, 0.995, 14.149], [7.765, 9.689, 14.244]]}, "structure_after_r2SCAN": {"cell_angstrom": [10.5, 10.5, 30.0], "elements": "O Si O Si O O Si Si O Si O Si O O O O Si O O O O Si Si O O O Si O O O O O Si O O O O Si O O O O Si O O Si Si Si O O O Si O O Si O O O O O O Si Si O O O O O Si Si Si Si O O O O O Hf O Hf O Hf O O O O Hf O O O Hf O O O Hf Hf O O O O O Hf O O O Hf O O O O O Hf Hf Hf Hf Hf Hf O O Hf O O O O Hf Hf O Hf O O Hf O Hf O O O O Hf Hf Hf O O O O O O Ac O Pm O O Ac O Ac O O Ac Pm O O O Ac Ac O", "tags": "11000111100000111010100001100110101010001001010000001100100111111111110012121112111122121221121111122122122212211212212221221212222211112212121111111111111111111111", "positions_angstrom": [[1.454, 7.18, 13.532], [7.476, 3.847, 10.76], [5.775, 4.204, 5.61], [0.482, 7.724, 6.254], [7.397, 4.171, 7.62], [2.77, 3.651, 9.99], [5.549, 10.385, 10.865], [5.078, 2.686, 12.287], [6.277, 3.654, 11.814], [7.151, 4.893, 6.174], [1.87, 5.605, 8.489], [2.647, 4.184, 8.5], [4.549, 8.046, 6.512], [10.038, 4.964, 7.485], [7.202, 2.652, 9.711], [7.325, 5.233, 9.994], [6.407, 6.53, 9.907], [0.224, 9.252, 5.709], [7.5, 7.753, 9.889], [6.677, 8.81, 7.625], [5.092, 1.384, 11.307], [1.114, 0.074, 6.162], [10.056, 5.0, 5.854], [2.691, 8.866, 8.415], [0.391, 0.531, 7.53], [1.033, 4.472, 11.868], [2.118, 3.336, 11.418], [0.072, 7.45, 7.829], [1.223, 1.496, 5.381], [10.208, 5.813, 9.994], [1.421, 1.88, 11.439], [8.544, 4.627, 5.35], [2.734, 9.086, 10.013], [0.797, 4.043, 5.374], [3.478, 3.216, 12.334], [3.434, 2.932, 5.665], [6.733, 10.282, 9.749], [5.918, 7.465, 7.143], [4.088, 4.281, 7.764], [10.306, 6.548, 5.372], [2.563, 1.984, 19.498], [8.363, 1.619, 7.715], [0.286, 5.98, 8.51], [8.964, 3.898, 11.451], [2.669, 10.062, 6.215], [6.41, 9.23, 13.682], [9.507, 0.617, 8.338], [7.537, 9.067, 8.97], [5.611, 6.534, 8.435], [2.092, 7.518, 6.202], [8.942, 9.605, 8.442], [4.738, 3.371, 6.568], [10.105, 0.05, 12.055], [9.949, 1.23, 9.771], [7.131, 2.637, 8.105], [1.788, 3.089, 7.627], [9.626, 6.292, 12.553], [5.706, 2.26, 7.338], [6.842, 6.506, 6.206], [6.109, 8.457, 16.935], [4.21, 9.679, 10.316], [0.499, 0.665, 10.864], [5.378, 6.551, 12.944], [5.562, 6.552, 11.294], [6.477, 7.552, 13.676], [2.477, 7.804, 11.001], [3.987, 7.32, 13.173], [1.499, 10.105, 10.212], [2.6, 7.947, 12.673], [10.051, 5.192, 11.497], [1.808, 2.898, 5.99], [3.081, 8.616, 6.85], [1.141, 3.672, 17.172], [2.171, 9.052, 24.645], [5.594, 2.022, 20.416], [5.671, 9.05, 24.64], [5.338, 9.939, 14.644], [10.387, 8.017, 18.77], [1.319, 8.865, 17.571], [3.922, 2.652, 24.207], [2.357, 5.322, 21.002], [3.944, 0.543, 20.311], [9.28, 1.351, 16.141], [6.297, 2.486, 16.405], [3.924, 4.122, 22.816], [7.423, 4.121, 22.825], [5.237, 3.816, 15.339], [2.18, 6.609, 24.589], [3.811, 6.63, 18.566], [0.421, 4.125, 22.828], [7.421, 2.648, 24.211], [2.241, 0.811, 16.524], [3.368, 3.306, 15.602], [9.171, 6.608, 24.596], [5.796, 2.438, 18.466], [0.626, 1.482, 20.391], [4.294, 3.755, 18.108], [0.34, 10.196, 14.721], [10.222, 6.063, 18.533], [2.175, 3.8, 24.636], [7.425, 1.396, 22.625], [7.316, 0.824, 20.596], [3.93, 6.65, 22.63], [0.414, 1.399, 22.63], [0.895, 2.598, 14.089], [5.674, 5.239, 23.113], [0.419, 9.37, 22.831], [7.424, 6.648, 22.634], [8.84, 8.306, 20.056], [3.92, 9.37, 22.824], [9.169, 3.799, 24.644], [0.468, 5.426, 20.344], [2.644, 2.555, 17.573], [3.923, 7.901, 24.217], [3.41, 7.107, 20.455], [0.421, 7.904, 24.224], [9.171, 5.24, 23.12], [1.354, 7.437, 20.046], [5.673, 1.356, 24.577], [7.422, 7.9, 24.221], [3.92, 1.395, 22.625], [9.276, 0.529, 20.957], [7.424, 9.368, 22.826], [5.673, 6.606, 24.59], [0.282, 10.44, 16.779], [0.42, 2.652, 24.215], [5.818, 10.121, 21.006], [5.672, 10.484, 23.108], [0.423, 6.651, 22.639], [9.169, 9.051, 24.649], [2.17, 10.487, 23.113], [5.669, 3.798, 24.637], [7.647, 6.83, 20.48], [4.574, 0.698, 18.26], [5.813, 5.411, 16.47], [9.042, 5.497, 21.001], [2.17, 1.36, 24.581], [9.17, 10.488, 23.114], [5.524, 5.49, 18.512], [2.174, 5.241, 23.114], [3.753, 9.015, 19.829], [9.168, 1.357, 24.588], [9.28, 8.96, 17.12], [5.566, 6.211, 20.563], [6.914, 4.009, 18.872], [10.632, 0.997, 18.515], [9.252, 3.38, 17.79], [7.289, 6.532, 18.539], [10.17, 8.588, 13.22], [0.158, 3.439, 19.99], [2.398, 9.513, 12.932], [7.155, 10.524, 16.523], [9.36, 4.916, 15.798], [1.057, 4.789, 14.969], [5.31, 2.311, 13.821], [6.151, 9.617, 12.133], [3.817, 8.909, 17.396], [9.587, 1.453, 13.946], [5.378, 5.164, 13.737], [2.061, 0.154, 21.051], [7.537, 1.262, 18.665], [7.75, 6.864, 16.171], [2.859, 1.023, 14.178], [7.968, 9.573, 14.131]]}, "notes_on_the_results": {"known_limit": "Where our DFT code holds a lanthanide's 4f shell in the core, it uses pslibrary's PAW files with an added f projector. That projector was set by agreement with VASP, so a repeat in VASP isn't wholly independent. "}, "run_times": ["melt and quench of 2 cells with the learned potential PET-MAD, 64 runs (164 atoms): 2,032 to 6,404 s each on 4 vCPUs (AMD EPYC, Intel Xeon).", "r²SCAN relaxation in our DFT code, 127 runs (164 atoms): 385 to 2,608 s each on 16 vCPUs (AMD EPYC, Intel Xeon).", "HSE06 single point in our DFT code, 4 runs (164 atoms): 927 to 1,540 s each on 16 vCPUs (AMD EPYC)."]}